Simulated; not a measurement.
{"subject": "A step of wet etching: the Si–N bond of SiF₃–NHSiH₃, attacked in water by water, helped by H₂PO₄⁻, with 3 further water molecules", "context": "The cluster is a free molecule that stands for one site of silicon nitride, with no lattice to hold it. The etchant is met in phosphate buffers. Clusters and etchants are crossed systematically, so this needn't be a workable etch, and one step's rate isn't a film's etch rate.", "cluster_smiles": "F[Si:1](F)(F)[NH:2][SiH3]", "etchant_smiles": "[OH2:3].[O-]P(O)(O)=O", "numbered_atoms": "1 is the centre, 2 leaves it, and 3 or an atom like it attacks. Protons on N, O, S and halogens are free to move, so the names are of the starting forms.", "total_charge": -1, "method": {"search": "A learned potential (OrbMol-v2), with a correction for the solvent that we fitted to DFT, searched at random for the complexes, intermediates and saddles, with protons passing directly or by way of the other molecules. It kept only paths on which the named etchant breaks the named bond, though a water may bind the centre too, and which leave the cluster's other bonds whole. So an attack by another of the molecules, on another bond or on a capping group may be faster. Most of that search ran on a quicker network that we taught to copy the potential, which then refined the lowest. All structures are closed shells, so no path by way of radicals, or of the solid's own electrons and holes, was searched.", "structures_and_vibrations": "B3LYP-D4 in PySCF, in a C-PCM continuum of water with SMD's radii (but at least 2 Å for metals), then converged the lowest candidates, followed each saddle downhill to both its ends by relaxations in short steps, and gave the vibrations, by differences of its forces. Its basis is def2-SVP on H to F, and def2-TZVP on heavier atoms without the main groups' f functions, with diffuse functions on N, chalcogens and halogens. Every structure, vibration and energy here is from DFT or beyond. ", "energies": "Final energies are single points by PySCF, in the def2-TZVPD basis with density fitting, in SMD's continuum of water at 25 °C, with SMD18's radii for Br and I and at least 2 Å for each metal. Elements past Kr have def2's scalar-relativistic core potentials, and there is no other relativity, no spin–orbit coupling and no counterpoise correction. The second continuum is C-PCM, with 1.2 times the van der Waals radii (1.32 Å for H, and at least 2.4 Å for metals) and no surface tensions. The values in a vacuum are on the same structures. There most ions with two or more negative charges don't bind their last electrons, which only the basis holds in. CCSD(T) is a composite estimate of its basis limit in a vacuum, with ωB97M-V's solvation energy added: Hartree–Fock in quadruple zeta, MP2's correlation extrapolated from triple and quadruple zeta (both by PySCF), and Psi4's DLPNO-CCSD(T) less its local MP2 in triple zeta, with its normal cut-offs, but for a tight one on pairs and looser ones on triples. The bases are jun-cc-pV(n+d)Z for H, B to F and Al to Cl, cc-pwCVnZ for the d block, and aug-cc-pwCVnZ less its highest diffuse shell for the heavier p block, with core potentials from Cu on. The d block's outer cores and the heavier p block's d shells are correlated, and other cores are frozen. On 14 small reactions of ours, the local approximation was 0.014 eV (0.6% of their mean size) from canonical CCSD(T) on average, and at most 0.04 eV (3%), and bound every complex a little too weakly.", "charges_and_bond_orders": "Charges, Wiberg's bond orders (both in intrinsic atomic orbitals) and frontier levels are ωB97M-V's in SMD. Atoms are numbered by their lines in that point's own structure, and angles are in degrees.", "free_energies": "A free energy adds to each method's energy the zero-point and thermal terms of a rigid rotor and harmonic oscillator, with Grimme's free-rotor entropy for soft modes, at 1 mol/L. Each state is the lowest arrangement that was found for it, with no symmetry number or entropy of conformers, so values are for one bond. Changes of conformer and of hydrogen bonds, the moves of protons away from an intermediate's centre or within the reactants' and products' complexes, and a metal's uptake of water are all taken to be fast.", "barriers_and_rates": "The barrier is the largest rise in free energy along the path, from the separate reactants, their complex, or any intermediate that is reached before that rise's top. B3LYP-D4, with estimated thermal terms, judges which minima off the path are so reached. But where such a minimum seemed deep enough to raise the barrier, and its way in lay within about 30 kJ/mol of that top, ωB97M-V at 25 °C settles it for all methods. Every method's barrier is along the path that is lowest by ωB97M-V, which needn't be its own lowest. Rates are Eyring's, with no tunnelling or recrossing. The continuum is that of pure water at 25 °C at every temperature, which is a rough stand-in for a hot or concentrated bath, and its own entropy is counted in the energy. Bringing molecules together costs a gas's entropy here, so a barrier from the separate reactants probably grows too fast with temperature, by roughly 15 kJ/mol in 100 K, and these rates give no reliable activation energy."}, "known_errors": "These calculations missed their check against measurements, in every method. On 31 measured rates of molecules in water, ωB97M-V's barriers are 13 kJ/mol (17%) off on average, which is over a hundredfold in rate. It orders 49 of 53 clearly different pairs of molecules' rates rightly, but its differences are about as far off as the measured ones are large. Against 19 etch rates of Si, Ge and their compounds, each taken as one site's barrier, it's 27 kJ/mol (30%) off, and orders only 16 of 21 clear pairs rightly, so it doesn't predict selectivities. Its 22 activation energies are 30 kJ/mol (51%) too low on average. No molecule tested an oxidation, fluoride's attack on Si, or any bond of Si or Ge but Si–O, and nothing tested HfO₂, ZrO₂, a low-k film or any III–V compound but AlN. For Si–N bonds, ωB97M-V's barriers are 38 kJ/mol (40%) too low on average against six etch rates of silicon nitride, and they wrongly make it faster than silica in dilute HF. Water's own path also runs in such a bath, so a barrier above water's doesn't mean that this etchant slows the step. In our own tests, three new searches in place of the one, with an earlier and less thorough way of following them up, moved 102 barriers by 4 kJ/mol (6%) on average, 13 of them by over 10, and by at most 26. Converging and vibrating the structures again in a triple-zeta basis on every atom moved 21 smaller cases' barriers by 1.2 kJ/mol (1.4%) on average, and by at most 4. The forces leave out the grid's response. Adding it, on a finer grid, moved 34 structures' free energies by 0.3 kJ/mol on average (0.4% of a typical barrier), and by at most 3.", "separate_reactants": {"about": "The zero of every level is the cluster alone at 1 mol/L, and the etchant together with its waters at 1 mol/L, each in the continuum.", "cluster": {"centre": "Si2", "centre's_charge": 2.09, "centre's_neighbours": [{"atoms": "Si2–N5", "group": "NH(Si), which leaves", "length_ang": 1.665, "bond_order": 0.86, "charge": -1.22, "hydrogen_bonds_accepted": 0}, {"atoms": "Si2–F1", "group": "F", "length_ang": 1.595, "bond_order": 0.65, "charge": -0.57, "hydrogen_bonds_accepted": 0, "angle_from_the_leaving_atom": 115}, {"atoms": "Si2–F3", "group": "F", "length_ang": 1.59, "bond_order": 0.65, "charge": -0.57, "hydrogen_bonds_accepted": 0, "angle_from_the_leaving_atom": 111}, {"atoms": "Si2–F4", "group": "F", "length_ang": 1.592, "bond_order": 0.65, "charge": -0.57, "hydrogen_bonds_accepted": 0, "angle_from_the_leaving_atom": 113}], "highest_filled_eV": -10.574, "lowest_empty_eV": 0.729, "imaginary_modes_counted_as_real_per_cm": ["52i"]}, "etchant_with_its_waters": {"molecules": "H₂PO₄⁻ + 4 H₂O", "highest_filled_eV": -10.223}}, "mechanism": "associative: the centre takes a new group, and the bond breaks afterwards", "lowest_path_found": [{"point": "the reactants' complex", "molecules": "Si₂H₄NF₃ + H₂PO₄⁻ + 4 H₂O", "free_energy_at_25_C_kJ_per_mol": {"ωB97M-V": 17.5, "PBE0-D3(BJ)": 17.3, "r²SCAN-D4": 14.0, "LC-ωPBE-D3(BJ)": 18.3, "ωB97M-V in C-PCM": 15.6}, "energy_without_thermal_terms_by_ωB97M-V_kJ_per_mol": -34.3, "centre": "Si2", "centre's_charge": 2.05, "centre's_neighbours": [{"atoms": "Si2–N5", "group": "NH(Si), which leaves", "length_ang": 1.662, "bond_order": 0.87, "charge": -1.22, "hydrogen_bonds_accepted": 0}, {"atoms": "Si2–F1", "group": "F", "length_ang": 1.6, "bond_order": 0.64, "charge": -0.56, "hydrogen_bonds_accepted": 1, "angle_from_the_leaving_atom": 117}, {"atoms": "Si2–F3", "group": "F", "length_ang": 1.606, "bond_order": 0.63, "charge": -0.58, "hydrogen_bonds_accepted": 0, "angle_from_the_leaving_atom": 107}, {"atoms": "Si2–F4", "group": "F", "length_ang": 1.594, "bond_order": 0.65, "charge": -0.57, "hydrogen_bonds_accepted": 0, "angle_from_the_leaving_atom": 119}]}, {"point": "saddle 1", "what": "Between the two ends of its descents, Si2–O12 forms, H22 moves from O14 to O8, H24 moves from O12 to O13 and H26 moves from O13 to O14.", "unstable_mode_per_cm": "548i", "that_mode_mostly_changes": ["O13–H24", "O12–H24"], "free_energy_at_25_C_kJ_per_mol": {"ωB97M-V": 24.4, "PBE0-D3(BJ)": 21.5, "r²SCAN-D4": 14.2, "LC-ωPBE-D3(BJ)": 18.5, "ωB97M-V in C-PCM": 26.4}, "energy_without_thermal_terms_by_ωB97M-V_kJ_per_mol": -26.7, "centre": "Si2", "centre's_charge": 1.96, "centre's_neighbours": [{"atoms": "Si2–N5", "group": "NH(Si), which leaves", "length_ang": 1.695, "bond_order": 0.82, "charge": -1.2, "hydrogen_bonds_accepted": 0}, {"atoms": "Si2–F1", "group": "F", "length_ang": 1.631, "bond_order": 0.6, "charge": -0.6, "hydrogen_bonds_accepted": 0, "angle_from_the_leaving_atom": 124}, {"atoms": "Si2–F3", "group": "F", "length_ang": 1.684, "bond_order": 0.52, "charge": -0.63, "hydrogen_bonds_accepted": 0, "angle_from_the_leaving_atom": 93}, {"atoms": "Si2–F4", "group": "F", "length_ang": 1.628, "bond_order": 0.6, "charge": -0.6, "hydrogen_bonds_accepted": 0, "angle_from_the_leaving_atom": 124}, {"atoms": "Si2–O12", "group": "OH(P)", "length_ang": 1.922, "bond_order": 0.4, "charge": -0.87, "hydrogen_bonds_accepted": 0, "angle_from_the_leaving_atom": 92}], "other_changing_bonds": [{"atoms": "O12–H24", "length_ang": 1.172, "bond_order": 0.45}, {"atoms": "O13–H24", "length_ang": 1.255, "bond_order": 0.38}, {"atoms": "O14–H26", "length_ang": 1.623, "bond_order": 0.15}]}, {"point": "intermediate 1", "what": "an adduct", "molecules": "Si₂H₆PNO₄F₃⁻ + 4 H₂O", "free_energy_at_25_C_kJ_per_mol": {"ωB97M-V": -15.8, "PBE0-D3(BJ)": -13.8, "r²SCAN-D4": -16.7, "LC-ωPBE-D3(BJ)": -18.3, "ωB97M-V in C-PCM": -17.9}, "energy_without_thermal_terms_by_ωB97M-V_kJ_per_mol": -75.4, "centre": "Si2", "centre's_charge": 1.95, "centre's_neighbours": [{"atoms": "Si2–N5", "group": "NH(Si), which leaves", "length_ang": 1.731, "bond_order": 0.75, "charge": -1.18, "hydrogen_bonds_accepted": 1}, {"atoms": "Si2–F1", "group": "F", "length_ang": 1.713, "bond_order": 0.49, "charge": -0.62, "hydrogen_bonds_accepted": 1, "angle_from_the_leaving_atom": 92}, {"atoms": "Si2–F3", "group": "F", "length_ang": 1.718, "bond_order": 0.48, "charge": -0.61, "hydrogen_bonds_accepted": 1, "angle_from_the_leaving_atom": 90}, {"atoms": "Si2–F4", "group": "F", "length_ang": 1.637, "bond_order": 0.6, "charge": -0.59, "hydrogen_bonds_accepted": 0, "angle_from_the_leaving_atom": 125}, {"atoms": "Si2–O12", "group": "O(P)", "length_ang": 1.688, "bond_order": 0.62, "charge": -0.97, "hydrogen_bonds_accepted": 0, "angle_from_the_leaving_atom": 121}]}, {"point": "saddle 2", "what": "Between the two ends of its descents, H22 moves from O14 to N5.", "unstable_mode_per_cm": "986i", "that_mode_mostly_changes": ["N5–H22", "O14–H22"], "free_energy_at_25_C_kJ_per_mol": {"ωB97M-V": 14.7, "PBE0-D3(BJ)": 7.5, "r²SCAN-D4": 0.8, "LC-ωPBE-D3(BJ)": 6.7, "ωB97M-V in C-PCM": 15.2}, "energy_without_thermal_terms_by_ωB97M-V_kJ_per_mol": -44.1, "centre": "Si2", "centre's_charge": 1.98, "centre's_neighbours": [{"atoms": "Si2–N5", "group": "NH(Si), which leaves", "length_ang": 1.797, "bond_order": 0.62, "charge": -1.08, "hydrogen_bonds_accepted": 1}, {"atoms": "Si2–F1", "group": "F", "length_ang": 1.634, "bond_order": 0.62, "charge": -0.59, "hydrogen_bonds_accepted": 0, "angle_from_the_leaving_atom": 123}, {"atoms": "Si2–F3", "group": "F", "length_ang": 1.697, "bond_order": 0.5, "charge": -0.63, "hydrogen_bonds_accepted": 0, "angle_from_the_leaving_atom": 88}, {"atoms": "Si2–F4", "group": "F", "length_ang": 1.706, "bond_order": 0.5, "charge": -0.62, "hydrogen_bonds_accepted": 1, "angle_from_the_leaving_atom": 89}, {"atoms": "Si2–O12", "group": "O(P)", "length_ang": 1.659, "bond_order": 0.67, "charge": -0.98, "hydrogen_bonds_accepted": 0, "angle_from_the_leaving_atom": 119}], "other_changing_bonds": [{"atoms": "N5–H22", "length_ang": 1.308, "bond_order": 0.41}, {"atoms": "O14–H22", "length_ang": 1.219, "bond_order": 0.42}]}, {"point": "intermediate 2", "what": "an adduct", "molecules": "Si₂H₆PNO₄F₃⁻ + 4 H₂O", "free_energy_at_25_C_kJ_per_mol": {"ωB97M-V": -20.5, "PBE0-D3(BJ)": -18.4, "r²SCAN-D4": -21.2, "LC-ωPBE-D3(BJ)": -26.7, "ωB97M-V in C-PCM": -16.8}, "energy_without_thermal_terms_by_ωB97M-V_kJ_per_mol": -80.6, "centre": "Si2", "centre's_charge": 2.0, "centre's_neighbours": [{"atoms": "Si2–N5", "group": "NH₂(Si), which leaves", "length_ang": 1.938, "bond_order": 0.46, "charge": -0.95, "hydrogen_bonds_accepted": 0}, {"atoms": "Si2–F1", "group": "F", "length_ang": 1.628, "bond_order": 0.61, "charge": -0.59, "hydrogen_bonds_accepted": 0, "angle_from_the_leaving_atom": 87}, {"atoms": "Si2–F3", "group": "F", "length_ang": 1.664, "bond_order": 0.57, "charge": -0.62, "hydrogen_bonds_accepted": 0, "angle_from_the_leaving_atom": 178}, {"atoms": "Si2–F4", "group": "F", "length_ang": 1.63, "bond_order": 0.59, "charge": -0.59, "hydrogen_bonds_accepted": 0, "angle_from_the_leaving_atom": 89}, {"atoms": "Si2–O11", "group": "O(P)", "length_ang": 1.648, "bond_order": 0.67, "charge": -0.99, "hydrogen_bonds_accepted": 0, "angle_from_the_leaving_atom": 86}]}, {"point": "saddle 3", "what": "Between the two ends of its descents, Si2–O15 forms.", "unstable_mode_per_cm": "94i", "that_mode_mostly_changes": ["Si2–O15"], "free_energy_at_25_C_kJ_per_mol": {"ωB97M-V": 0.7, "PBE0-D3(BJ)": 6.2, "r²SCAN-D4": 1.0, "LC-ωPBE-D3(BJ)": -2.3, "ωB97M-V in C-PCM": 3.0}, "energy_without_thermal_terms_by_ωB97M-V_kJ_per_mol": -61.2, "centre": "Si2", "centre's_charge": 1.98, "centre's_neighbours": [{"atoms": "Si2–N5", "group": "NH₂(Si), which leaves", "length_ang": 1.938, "bond_order": 0.47, "charge": -0.94, "hydrogen_bonds_accepted": 0}, {"atoms": "Si2–F1", "group": "F", "length_ang": 1.644, "bond_order": 0.59, "charge": -0.6, "hydrogen_bonds_accepted": 0, "angle_from_the_leaving_atom": 86}, {"atoms": "Si2–F3", "group": "F", "length_ang": 1.66, "bond_order": 0.57, "charge": -0.61, "hydrogen_bonds_accepted": 0, "angle_from_the_leaving_atom": 172}, {"atoms": "Si2–F4", "group": "F", "length_ang": 1.638, "bond_order": 0.57, "charge": -0.59, "hydrogen_bonds_accepted": 1, "angle_from_the_leaving_atom": 92}, {"atoms": "Si2–O11", "group": "O(P)", "length_ang": 1.666, "bond_order": 0.65, "charge": -1.0, "hydrogen_bonds_accepted": 0, "angle_from_the_leaving_atom": 86}, {"atoms": "Si2–O15", "group": "OH₂", "length_ang": 2.769, "bond_order": 0.09, "charge": -0.75, "hydrogen_bonds_accepted": 1, "angle_from_the_leaving_atom": 89}]}, {"point": "intermediate 3", "what": "an adduct", "molecules": "Si₂H₈PNO₅F₃⁻ + 3 H₂O", "free_energy_at_25_C_kJ_per_mol": {"ωB97M-V": -31.5, "PBE0-D3(BJ)": -27.2, "r²SCAN-D4": -33.0, "LC-ωPBE-D3(BJ)": -38.1, "ωB97M-V in C-PCM": -27.7}, "energy_without_thermal_terms_by_ωB97M-V_kJ_per_mol": -105.3, "centre": "Si2", "centre's_charge": 1.93, "centre's_neighbours": [{"atoms": "Si2–N5", "group": "NH₂(Si), which leaves", "length_ang": 1.962, "bond_order": 0.44, "charge": -0.94, "hydrogen_bonds_accepted": 0}, {"atoms": "Si2–F1", "group": "F", "length_ang": 1.687, "bond_order": 0.51, "charge": -0.62, "hydrogen_bonds_accepted": 0, "angle_from_the_leaving_atom": 89}, {"atoms": "Si2–F3", "group": "F", "length_ang": 1.69, "bond_order": 0.51, "charge": -0.65, "hydrogen_bonds_accepted": 0, "angle_from_the_leaving_atom": 87}, {"atoms": "Si2–F4", "group": "F", "length_ang": 1.677, "bond_order": 0.54, "charge": -0.64, "hydrogen_bonds_accepted": 0, "angle_from_the_leaving_atom": 178}, {"atoms": "Si2–O11", "group": "O(P)", "length_ang": 1.749, "bond_order": 0.54, "charge": -1.01, "hydrogen_bonds_accepted": 0, "angle_from_the_leaving_atom": 88}, {"atoms": "Si2–O15", "group": "OH₂", "length_ang": 1.854, "bond_order": 0.44, "charge": -0.72, "hydrogen_bonds_accepted": 0, "angle_from_the_leaving_atom": 89}]}, {"point": "saddle 4", "what": "Between the two ends of its descents, H26 moves from O14 to O10.", "unstable_mode_per_cm": "759i", "that_mode_mostly_changes": ["O14–H26", "O10–H26"], "free_energy_at_25_C_kJ_per_mol": {"ωB97M-V": -35.9, "PBE0-D3(BJ)": -33.7, "r²SCAN-D4": -41.4, "LC-ωPBE-D3(BJ)": -44.6, "ωB97M-V in C-PCM": -38.1}, "energy_without_thermal_terms_by_ωB97M-V_kJ_per_mol": -100.6, "note": "By ωB97M-V, with the thermal terms, it lies under a neighbouring minimum, and so is no barrier from that side.", "centre": "Si2", "centre's_charge": 1.92, "centre's_neighbours": [{"atoms": "Si2–N5", "group": "NH₂(Si), which leaves", "length_ang": 1.958, "bond_order": 0.44, "charge": -0.94, "hydrogen_bonds_accepted": 0}, {"atoms": "Si2–F1", "group": "F", "length_ang": 1.692, "bond_order": 0.52, "charge": -0.65, "hydrogen_bonds_accepted": 0, "angle_from_the_leaving_atom": 88}, {"atoms": "Si2–F3", "group": "F", "length_ang": 1.684, "bond_order": 0.52, "charge": -0.64, "hydrogen_bonds_accepted": 0, "angle_from_the_leaving_atom": 88}, {"atoms": "Si2–F4", "group": "F", "length_ang": 1.7, "bond_order": 0.51, "charge": -0.6, "hydrogen_bonds_accepted": 1, "angle_from_the_leaving_atom": 179}, {"atoms": "Si2–O12", "group": "O(P)", "length_ang": 1.794, "bond_order": 0.5, "charge": -0.99, "hydrogen_bonds_accepted": 0, "angle_from_the_leaving_atom": 88}, {"atoms": "Si2–O14", "group": "OH", "length_ang": 1.799, "bond_order": 0.51, "charge": -0.81, "hydrogen_bonds_accepted": 1, "angle_from_the_leaving_atom": 93}], "other_changing_bonds": [{"atoms": "O10–H26", "length_ang": 1.188, "bond_order": 0.44}, {"atoms": "O14–H26", "length_ang": 1.23, "bond_order": 0.39}]}, {"point": "intermediate 4", "what": "an adduct", "molecules": "Si₂H₈PNO₅F₃⁻ + 3 H₂O", "free_energy_at_25_C_kJ_per_mol": {"ωB97M-V": -44.2, "PBE0-D3(BJ)": -36.7, "r²SCAN-D4": -44.3, "LC-ωPBE-D3(BJ)": -51.5, "ωB97M-V in C-PCM": -42.7}, "energy_without_thermal_terms_by_ωB97M-V_kJ_per_mol": -118.4, "centre": "Si2", "centre's_charge": 1.92, "centre's_neighbours": [{"atoms": "Si2–N5", "group": "NH₂(Si), which leaves", "length_ang": 1.981, "bond_order": 0.41, "charge": -0.93, "hydrogen_bonds_accepted": 0}, {"atoms": "Si2–F1", "group": "F", "length_ang": 1.698, "bond_order": 0.51, "charge": -0.65, "hydrogen_bonds_accepted": 0, "angle_from_the_leaving_atom": 87}, {"atoms": "Si2–F3", "group": "F", "length_ang": 1.68, "bond_order": 0.54, "charge": -0.63, "hydrogen_bonds_accepted": 0, "angle_from_the_leaving_atom": 176}, {"atoms": "Si2–F4", "group": "F", "length_ang": 1.714, "bond_order": 0.49, "charge": -0.62, "hydrogen_bonds_accepted": 1, "angle_from_the_leaving_atom": 85}, {"atoms": "Si2–O11", "group": "O(P)", "length_ang": 1.772, "bond_order": 0.49, "charge": -0.98, "hydrogen_bonds_accepted": 0, "angle_from_the_leaving_atom": 87}, {"atoms": "Si2–O15", "group": "OH", "length_ang": 1.761, "bond_order": 0.55, "charge": -0.86, "hydrogen_bonds_accepted": 2, "angle_from_the_leaving_atom": 90}]}, {"point": "saddle 5", "what": "Between the two ends of its descents, Si2–O12 breaks.", "unstable_mode_per_cm": "46i", "that_mode_mostly_changes": ["Si2–O12"], "free_energy_at_25_C_kJ_per_mol": {"ωB97M-V": 4.5, "PBE0-D3(BJ)": 6.8, "r²SCAN-D4": 0.3, "LC-ωPBE-D3(BJ)": -0.5, "ωB97M-V in C-PCM": 4.5}, "energy_without_thermal_terms_by_ωB97M-V_kJ_per_mol": -59.9, "centre": "Si2", "centre's_charge": 1.99, "centre's_neighbours": [{"atoms": "Si2–N5", "group": "NH₂(Si), which leaves", "length_ang": 1.873, "bond_order": 0.53, "charge": -0.96, "hydrogen_bonds_accepted": 0}, {"atoms": "Si2–F1", "group": "F", "length_ang": 1.629, "bond_order": 0.6, "charge": -0.6, "hydrogen_bonds_accepted": 0, "angle_from_the_leaving_atom": 105}, {"atoms": "Si2–F3", "group": "F", "length_ang": 1.69, "bond_order": 0.51, "charge": -0.62, "hydrogen_bonds_accepted": 0, "angle_from_the_leaving_atom": 88}, {"atoms": "Si2–F4", "group": "F", "length_ang": 1.674, "bond_order": 0.53, "charge": -0.64, "hydrogen_bonds_accepted": 0, "angle_from_the_leaving_atom": 86}, {"atoms": "Si2–O12", "group": "O(P)", "length_ang": 3.136, "bond_order": 0.04, "charge": -1.07, "hydrogen_bonds_accepted": 1, "angle_from_the_leaving_atom": 71}, {"atoms": "Si2–O14", "group": "OH", "length_ang": 1.67, "bond_order": 0.72, "charge": -0.86, "hydrogen_bonds_accepted": 1, "angle_from_the_leaving_atom": 142}]}, {"point": "intermediate 5", "what": "an adduct", "molecules": "Si₂H₆NOF₃ + H₂PO₄⁻ + 3 H₂O", "free_energy_at_25_C_kJ_per_mol": {"ωB97M-V": -18.3, "PBE0-D3(BJ)": -17.7, "r²SCAN-D4": -20.9, "LC-ωPBE-D3(BJ)": -23.6, "ωB97M-V in C-PCM": -16.1}, "energy_without_thermal_terms_by_ωB97M-V_kJ_per_mol": -82.3, "centre": "Si2", "centre's_charge": 2.0, "centre's_neighbours": [{"atoms": "Si2–N5", "group": "NH₂(Si), which leaves", "length_ang": 1.948, "bond_order": 0.45, "charge": -0.96, "hydrogen_bonds_accepted": 0}, {"atoms": "Si2–F1", "group": "F", "length_ang": 1.634, "bond_order": 0.59, "charge": -0.59, "hydrogen_bonds_accepted": 0, "angle_from_the_leaving_atom": 88}, {"atoms": "Si2–F3", "group": "F", "length_ang": 1.631, "bond_order": 0.6, "charge": -0.6, "hydrogen_bonds_accepted": 0, "angle_from_the_leaving_atom": 87}, {"atoms": "Si2–F4", "group": "F", "length_ang": 1.674, "bond_order": 0.56, "charge": -0.63, "hydrogen_bonds_accepted": 0, "angle_from_the_leaving_atom": 178}, {"atoms": "Si2–O7", "group": "OH", "length_ang": 1.646, "bond_order": 0.73, "charge": -0.89, "hydrogen_bonds_accepted": 1, "angle_from_the_leaving_atom": 88}]}, {"point": "saddle 6", "what": "Between the two ends of its descents, Si2–O13 forms.", "unstable_mode_per_cm": "85i", "that_mode_mostly_changes": ["Si2–O13"], "free_energy_at_25_C_kJ_per_mol": {"ωB97M-V": -0.6, "PBE0-D3(BJ)": 3.8, "r²SCAN-D4": -2.5, "LC-ωPBE-D3(BJ)": -2.8, "ωB97M-V in C-PCM": -0.5}, "energy_without_thermal_terms_by_ωB97M-V_kJ_per_mol": -69.6, "centre": "Si2", "centre's_charge": 1.98, "centre's_neighbours": [{"atoms": "Si2–N5", "group": "NH₂(Si), which leaves", "length_ang": 1.942, "bond_order": 0.46, "charge": -0.95, "hydrogen_bonds_accepted": 0}, {"atoms": "Si2–F1", "group": "F", "length_ang": 1.637, "bond_order": 0.57, "charge": -0.6, "hydrogen_bonds_accepted": 0, "angle_from_the_leaving_atom": 93}, {"atoms": "Si2–F3", "group": "F", "length_ang": 1.649, "bond_order": 0.58, "charge": -0.61, "hydrogen_bonds_accepted": 0, "angle_from_the_leaving_atom": 86}, {"atoms": "Si2–F4", "group": "F", "length_ang": 1.669, "bond_order": 0.56, "charge": -0.62, "hydrogen_bonds_accepted": 0, "angle_from_the_leaving_atom": 170}, {"atoms": "Si2–O7", "group": "OH", "length_ang": 1.667, "bond_order": 0.69, "charge": -0.89, "hydrogen_bonds_accepted": 1, "angle_from_the_leaving_atom": 87}, {"atoms": "Si2–O13", "group": "OH₂", "length_ang": 2.798, "bond_order": 0.08, "charge": -0.76, "hydrogen_bonds_accepted": 1, "angle_from_the_leaving_atom": 84}]}, {"point": "intermediate 6", "what": "an adduct", "molecules": "Si₂H₈NO₂F₃ + H₂PO₄⁻ + 2 H₂O", "free_energy_at_25_C_kJ_per_mol": {"ωB97M-V": -27.0, "PBE0-D3(BJ)": -21.5, "r²SCAN-D4": -30.6, "LC-ωPBE-D3(BJ)": -32.5, "ωB97M-V in C-PCM": -23.8}, "energy_without_thermal_terms_by_ωB97M-V_kJ_per_mol": -101.2, "centre": "Si2", "centre's_charge": 1.93, "centre's_neighbours": [{"atoms": "Si2–N5", "group": "NH₂(Si), which leaves", "length_ang": 1.978, "bond_order": 0.43, "charge": -0.93, "hydrogen_bonds_accepted": 0}, {"atoms": "Si2–F1", "group": "F", "length_ang": 1.687, "bond_order": 0.51, "charge": -0.65, "hydrogen_bonds_accepted": 0, "angle_from_the_leaving_atom": 86}, {"atoms": "Si2–F3", "group": "F", "length_ang": 1.685, "bond_order": 0.53, "charge": -0.64, "hydrogen_bonds_accepted": 0, "angle_from_the_leaving_atom": 88}, {"atoms": "Si2–F4", "group": "F", "length_ang": 1.692, "bond_order": 0.51, "charge": -0.65, "hydrogen_bonds_accepted": 0, "angle_from_the_leaving_atom": 86}, {"atoms": "Si2–O7", "group": "OH₂", "length_ang": 1.831, "bond_order": 0.43, "charge": -0.72, "hydrogen_bonds_accepted": 0, "angle_from_the_leaving_atom": 89}, {"atoms": "Si2–O13", "group": "OH", "length_ang": 1.746, "bond_order": 0.58, "charge": -0.84, "hydrogen_bonds_accepted": 2, "angle_from_the_leaving_atom": 179}]}, {"point": "saddle 7", "what": "Between the two ends of its descents, H21 moves from O7 to O8.", "unstable_mode_per_cm": "567i", "that_mode_mostly_changes": ["O7–H21", "O8–H21"], "free_energy_at_25_C_kJ_per_mol": {"ωB97M-V": -32.9, "PBE0-D3(BJ)": -29.6, "r²SCAN-D4": -40.7, "LC-ωPBE-D3(BJ)": -39.9, "ωB97M-V in C-PCM": -35.8}, "energy_without_thermal_terms_by_ωB97M-V_kJ_per_mol": -97.7, "note": "By ωB97M-V, with the thermal terms, it lies under a neighbouring minimum, and so is no barrier from that side.", "centre": "Si2", "centre's_charge": 1.93, "centre's_neighbours": [{"atoms": "Si2–N5", "group": "NH₂(Si), which leaves", "length_ang": 1.984, "bond_order": 0.42, "charge": -0.93, "hydrogen_bonds_accepted": 0}, {"atoms": "Si2–F1", "group": "F", "length_ang": 1.695, "bond_order": 0.5, "charge": -0.65, "hydrogen_bonds_accepted": 0, "angle_from_the_leaving_atom": 86}, {"atoms": "Si2–F3", "group": "F", "length_ang": 1.697, "bond_order": 0.52, "charge": -0.64, "hydrogen_bonds_accepted": 0, "angle_from_the_leaving_atom": 87}, {"atoms": "Si2–F4", "group": "F", "length_ang": 1.701, "bond_order": 0.5, "charge": -0.65, "hydrogen_bonds_accepted": 0, "angle_from_the_leaving_atom": 87}, {"atoms": "Si2–O7", "group": "OH", "length_ang": 1.78, "bond_order": 0.49, "charge": -0.79, "hydrogen_bonds_accepted": 1, "angle_from_the_leaving_atom": 89}, {"atoms": "Si2–O13", "group": "OH", "length_ang": 1.759, "bond_order": 0.56, "charge": -0.83, "hydrogen_bonds_accepted": 2, "angle_from_the_leaving_atom": 179}], "other_changing_bonds": [{"atoms": "O7–H21", "length_ang": 1.239, "bond_order": 0.38}, {"atoms": "O8–H21", "length_ang": 1.173, "bond_order": 0.46}]}, {"point": "intermediate 7", "what": "an adduct", "molecules": "Si₂H₇NO₂F₃⁻ + H₃PO₄ + 2 H₂O", "free_energy_at_25_C_kJ_per_mol": {"ωB97M-V": -30.9, "PBE0-D3(BJ)": -27.1, "r²SCAN-D4": -36.2, "LC-ωPBE-D3(BJ)": -38.2, "ωB97M-V in C-PCM": -33.3}, "energy_without_thermal_terms_by_ωB97M-V_kJ_per_mol": -102.3, "centre": "Si2", "centre's_charge": 1.93, "centre's_neighbours": [{"atoms": "Si2–N5", "group": "NH₂(Si), which leaves", "length_ang": 1.999, "bond_order": 0.4, "charge": -0.94, "hydrogen_bonds_accepted": 0}, {"atoms": "Si2–F1", "group": "F", "length_ang": 1.7, "bond_order": 0.51, "charge": -0.64, "hydrogen_bonds_accepted": 0, "angle_from_the_leaving_atom": 86}, {"atoms": "Si2–F3", "group": "F", "length_ang": 1.701, "bond_order": 0.51, "charge": -0.64, "hydrogen_bonds_accepted": 0, "angle_from_the_leaving_atom": 86}, {"atoms": "Si2–F4", "group": "F", "length_ang": 1.712, "bond_order": 0.5, "charge": -0.61, "hydrogen_bonds_accepted": 1, "angle_from_the_leaving_atom": 176}, {"atoms": "Si2–O7", "group": "OH", "length_ang": 1.753, "bond_order": 0.54, "charge": -0.85, "hydrogen_bonds_accepted": 1, "angle_from_the_leaving_atom": 90}, {"atoms": "Si2–O13", "group": "OH", "length_ang": 1.767, "bond_order": 0.53, "charge": -0.84, "hydrogen_bonds_accepted": 2, "angle_from_the_leaving_atom": 90}]}, {"point": "saddle 8", "what": "Between the two ends of its descents, Si2–N5 breaks.", "unstable_mode_per_cm": "42i", "that_mode_mostly_changes": ["Si2–N5"], "free_energy_at_25_C_kJ_per_mol": {"ωB97M-V": -7.8, "PBE0-D3(BJ)": -4.3, "r²SCAN-D4": -12.0, "LC-ωPBE-D3(BJ)": -11.0, "ωB97M-V in C-PCM": -12.2}, "energy_without_thermal_terms_by_ωB97M-V_kJ_per_mol": -60.3, "centre": "Si2", "centre's_charge": 2.0, "centre's_neighbours": [{"atoms": "Si2–N5", "group": "NH₂(Si), which leaves", "length_ang": 3.289, "bond_order": 0.03, "charge": -1.03, "hydrogen_bonds_accepted": 0}, {"atoms": "Si2–F1", "group": "F", "length_ang": 1.691, "bond_order": 0.54, "charge": -0.64, "hydrogen_bonds_accepted": 0, "angle_from_the_leaving_atom": 87}, {"atoms": "Si2–F3", "group": "F", "length_ang": 1.656, "bond_order": 0.57, "charge": -0.61, "hydrogen_bonds_accepted": 0, "angle_from_the_leaving_atom": 69}, {"atoms": "Si2–F4", "group": "F", "length_ang": 1.64, "bond_order": 0.58, "charge": -0.61, "hydrogen_bonds_accepted": 0, "angle_from_the_leaving_atom": 175}, {"atoms": "Si2–O7", "group": "OH", "length_ang": 1.677, "bond_order": 0.67, "charge": -0.87, "hydrogen_bonds_accepted": 1, "angle_from_the_leaving_atom": 74}, {"atoms": "Si2–O13", "group": "OH", "length_ang": 1.757, "bond_order": 0.55, "charge": -0.84, "hydrogen_bonds_accepted": 2, "angle_from_the_leaving_atom": 85}]}, {"point": "the products' complex", "molecules": "SiH₂O₂F₃⁻ + H₂PO₄⁻ + SiH₆N⁺ + 2 H₂O", "free_energy_at_25_C_kJ_per_mol": {"ωB97M-V": -45.1, "PBE0-D3(BJ)": -43.7, "r²SCAN-D4": -49.6, "LC-ωPBE-D3(BJ)": -49.4, "ωB97M-V in C-PCM": -45.0}, "energy_without_thermal_terms_by_ωB97M-V_kJ_per_mol": -111.2, "centre": "Si2", "centre's_charge": 2.0, "centre's_neighbours": [{"atoms": "Si2–N5", "group": "NH₃(Si), which leaves", "length_ang": 4.09, "bond_order": 0, "charge": -0.79, "hydrogen_bonds_accepted": 0}, {"atoms": "Si2–F1", "group": "F", "length_ang": 1.718, "bond_order": 0.47, "charge": -0.62, "hydrogen_bonds_accepted": 1}, {"atoms": "Si2–F3", "group": "F", "length_ang": 1.709, "bond_order": 0.51, "charge": -0.66, "hydrogen_bonds_accepted": 0}, {"atoms": "Si2–F4", "group": "F", "length_ang": 1.641, "bond_order": 0.59, "charge": -0.61, "hydrogen_bonds_accepted": 0}, {"atoms": "Si2–O7", "group": "OH", "length_ang": 1.674, "bond_order": 0.69, "charge": -0.9, "hydrogen_bonds_accepted": 1}, {"atoms": "Si2–O13", "group": "OH", "length_ang": 1.663, "bond_order": 0.7, "charge": -0.88, "hydrogen_bonds_accepted": 1}]}], "barrier": {"at_25_C_kJ_per_mol": {"PBE0-D3(BJ)": 43.5, "r²SCAN-D4": 44.6, "LC-ωPBE-D3(BJ)": 51.1, "ωB97M-V in C-PCM": 47.2}, "range_over_the_methods_kJ_per_mol": 7.6, "that_range_as_percent_of_ωB97M-V's_barrier": 16, "by_ωB97M-V_it_runs": "from intermediate 4 to saddle 5", "its_parts_by_ωB97M-V_kJ_per_mol": {"energy_in_a_vacuum": -3.0, "the_continuum": 61.5, "zero_point_energy": -5.7, "thermal_enthalpy": 1.2, "minus_T_times_entropy": -5.3}, "the_same_rise_by_the_structures'_B3LYP-D4_kJ_per_mol": 45.8}, "rates": [{"celsius": 25, "barrier_by_ωB97M-V_kJ_per_mol": 48.7, "log10_of_the_rate_per_second_with_1_mol_per_L_of_etchant": {"ωB97M-V": 4.3, "PBE0-D3(BJ)": 5.2, "r²SCAN-D4": 5.0, "LC-ωPBE-D3(BJ)": 3.8, "ωB97M-V in C-PCM": 4.5}}, {"celsius": 80, "barrier_by_ωB97M-V_kJ_per_mol": 48.2, "log10_of_the_rate_per_second_with_1_mol_per_L_of_etchant": {"ωB97M-V": 5.7, "PBE0-D3(BJ)": 6.5, "r²SCAN-D4": 6.3, "LC-ωPBE-D3(BJ)": 5.4, "ωB97M-V in C-PCM": 6.0}}, {"celsius": 160, "barrier_by_ωB97M-V_kJ_per_mol": 50.0, "log10_of_the_rate_per_second_with_1_mol_per_L_of_etchant": {"ωB97M-V": 6.9, "PBE0-D3(BJ)": 7.3, "r²SCAN-D4": 7.7, "LC-ωPBE-D3(BJ)": 6.9, "ωB97M-V in C-PCM": 6.7}}], "net_reaction": {"about": "That bond's reaction with the neutral reagent, between separate molecules in the continuum with no explicit water, each at 1 mol/L but for water, which is pure. Against eight measured equilibria, ωB97M-V's net reactions are 28 kJ/mol (109%) too favourable for the four in which HF replaces a borate's OH, and 6 (47%) off on average for the rest.", "smiles": "F[Si](F)(F)N[SiH3] + O >> N[SiH3] + O[Si](F)(F)F", "free_energy_at_25_C_kJ_per_mol": {"ωB97M-V": -30.4, "PBE0-D3(BJ)": -28.5, "r²SCAN-D4": -34.3, "LC-ωPBE-D3(BJ)": -26.5, "CCSD(T)": -30.7, "ωB97M-V in C-PCM": -35.9}, "energy_without_thermal_terms_by_ωB97M-V_kJ_per_mol": -14.7}, "other_saddles_or_held_points": {"about": "These are the structures' own B3LYP-D4 energies, with no thermal terms, above the reactants' complex. None is on the paths above.", "list": [{"between": ["intermediate 5", "an adduct"], "is_a_saddle": true, "energy_kJ_per_mol": -22.9, "changing_bonds_ang": ["N–H 1.30", "O–H 1.21"]}, {"between": ["intermediate 5", "an adduct"], "is_a_saddle": true, "energy_kJ_per_mol": -17.8, "changing_bonds_ang": ["Si–O 2.93"]}, {"between": ["an adduct", "an adduct"], "is_a_saddle": true, "energy_kJ_per_mol": -13.9, "changing_bonds_ang": ["O–H 1.27", "O–H 1.15"]}, {"between": ["intermediate 3", "an adduct"], "is_a_saddle": true, "energy_kJ_per_mol": -12.7, "changing_bonds_ang": ["O–H 1.17", "O–H 1.25", "O–H 1.99"]}, {"between": ["intermediate 5", "intermediate 3"], "is_a_saddle": true, "energy_kJ_per_mol": -7.6, "changing_bonds_ang": ["Si–O 1.97", "O–H 1.19", "O–H 1.23"]}, {"between": ["the products' complex", "intermediate 6"], "is_a_saddle": true, "energy_kJ_per_mol": -4.4, "changing_bonds_ang": ["Si–N 3.04", "O–H 1.53", "O–H 1.03"]}, {"between": ["the products' complex", "intermediate 5"], "is_a_saddle": true, "energy_kJ_per_mol": 3.5, "changing_bonds_ang": ["Si–N 2.80"]}, {"between": ["intermediate 1", "an adduct"], "is_a_saddle": true, "energy_kJ_per_mol": 8.6, "changing_bonds_ang": ["O–H 1.16", "O–H 1.63", "O–H 1.27"]}, {"between": ["the reactants' complex", "an adduct"], "is_a_saddle": true, "energy_kJ_per_mol": 14.7, "changing_bonds_ang": ["Si–O 2.24"]}, {"between": ["the reactants' complex", "an adduct"], "is_a_saddle": true, "energy_kJ_per_mol": 15.2, "changing_bonds_ang": ["Si–O 2.29"]}]}, "starts_in_the_search": 8834, "series": ["Si–NHSiH₃, with NH₂ or F on the centre, in which what changes is the number of F groups on the centre", "Si–NHSiH₃, with OH or F on the centre, in which what changes is the number of F groups on the centre", "SiF–NHSiH₃, with F or NHSiH₃ on the centre, in which what changes is the number of NHSiH₃ groups on the centre", "SiF₃ bound to N, in which what changes is the group that leaves", "SiF₃ bound to SiH₃ through a bridge, in which what changes is the bridge", "SiF₃–NHSiH₃ with each etchant"], "structures_ang": {"the separate cluster": ["F -2.493 -0.786 0.443", "Si -0.960 -1.150 0.191", "F -0.866 -1.523 -1.352", "F -0.737 -2.488 1.025", "N 0.131 0.044 0.590", "Si 0.981 1.204 -0.412", "H 0.312 0.137 1.595", "H 0.671 2.580 0.040", "H 0.517 0.998 -1.800", "H 2.444 0.985 -0.320"], "the reactants' complex": ["F -2.197 -0.895 0.197", "Si -1.726 -0.445 1.658", "F -2.670 -1.306 2.631", "F -2.270 1.041 1.855", "N -0.159 -0.793 2.092", "Si 0.433 -1.842 3.354", "O -0.281 -2.239 -1.682", "O 1.772 2.227 -1.180", "P 1.122 0.934 -0.777", "O 1.869 0.047 0.188", "O 0.783 0.154 -2.130", "O -0.295 1.195 -0.077", "O 0.275 3.991 -2.556", "O -1.892 2.804 -1.420", "O 1.823 -2.646 0.011", "H 0.583 -0.431 1.468", "H -0.232 -1.519 4.639", "H 1.890 -1.603 3.460", "H 0.189 -3.275 3.056", "H 0.427 -2.528 -1.052", "H -1.059 -2.071 -1.127", "H -1.198 3.287 -1.940", "H 0.350 -0.742 -1.991", "H 0.883 3.348 -2.098", "H 0.395 3.822 -3.503", "H -0.929 1.781 -0.594", "H -2.421 2.327 -2.079", "H 1.932 -1.661 0.066", "H 2.603 -2.965 -0.468"], "saddle 1": ["F -2.209 -0.432 0.060", "Si -1.249 -0.233 1.363", "F -2.162 -1.331 2.257", "F -1.746 1.011 2.288", "N 0.199 -1.076 1.617", "Si 0.400 -2.592 2.431", "O 0.108 -2.364 -1.760", "O 1.066 2.466 -1.258", "P 0.833 1.064 -0.789", "O 1.987 0.317 -0.185", "O 0.185 0.254 -1.992", "O -0.347 1.124 0.343", "O -1.861 3.006 0.117", "O -0.917 4.021 -2.101", "O 2.629 -2.241 -0.755", "H 1.043 -0.690 1.183", "H -0.006 -2.537 3.858", "H 1.847 -2.921 2.371", "H -0.356 -3.697 1.787", "H 1.020 -2.476 -1.387", "H -0.492 -2.665 -1.060", "H -0.125 3.440 -1.930", "H 0.115 -0.746 -1.874", "H -1.055 2.053 0.242", "H -1.727 3.643 0.838", "H -1.613 3.480 -0.739", "H -1.337 3.661 -2.898", "H 3.294 -2.261 -1.459", "H 2.475 -1.279 -0.568"], "intermediate 1": ["F 0.725 -1.072 2.004", "Si -0.626 -0.237 1.364", "F -2.020 0.572 0.770", "F -1.549 -0.886 2.550", "N 0.197 1.282 1.474", "Si -0.570 2.849 1.473", "O 2.480 -1.196 -1.778", "O 0.135 -2.122 -2.222", "P -0.970 -1.261 -1.522", "O -0.891 0.207 -2.097", "O -2.316 -1.836 -1.743", "O -0.518 -1.190 -0.025", "O -4.288 -0.920 0.004", "O 2.868 -2.190 0.728", "O 1.361 1.324 -1.261", "H 1.091 1.247 1.965", "H -1.698 2.954 2.432", "H 0.474 3.827 1.873", "H -1.062 3.214 0.123", "H 2.255 -0.251 -1.629", "H 2.701 -1.544 -0.876", "H 1.631 2.212 -1.542", "H -3.689 -1.322 -0.663", "H -3.691 -0.295 0.453", "H 1.100 -1.787 -2.070", "H -0.042 0.700 -1.885", "H 2.120 -1.790 1.218", "H 1.127 1.396 -0.307", "H 3.664 -1.884 1.189"], "saddle 2": ["F 0.351 -1.924 2.635", "Si 0.174 -0.712 1.554", "F 1.099 0.293 2.561", "F -0.843 -1.728 0.634", "N -1.148 0.503 1.636", "Si -1.342 1.539 3.080", "O -1.444 -1.809 -3.042", "O 2.626 0.571 -1.422", "P 1.502 -0.398 -1.218", "O 1.959 -1.824 -1.747", "O 0.164 -0.013 -1.823", "O 1.312 -0.599 0.352", "O 1.744 2.904 -0.198", "O -0.751 1.971 -0.379", "O -0.055 -3.508 -1.375", "H -2.044 0.083 1.364", "H -1.144 0.765 4.324", "H -2.733 2.044 3.026", "H -0.397 2.669 2.995", "H -1.205 -1.846 -3.980", "H -0.627 -3.076 -2.054", "H -0.943 1.301 0.621", "H -0.860 -1.107 -2.652", "H 1.953 3.680 -0.739", "H 2.161 2.137 -0.667", "H -0.516 1.265 -1.063", "H 0.120 2.456 -0.258", "H -0.363 -3.103 -0.541", "H 1.252 -2.533 -1.625"], "intermediate 2": ["F 0.360 1.105 2.509", "Si 0.355 -0.328 1.736", "F -0.942 -0.849 2.639", "F 1.323 -1.486 2.352", "N 1.866 0.327 0.714", "Si 2.444 -0.724 -0.644", "O -1.979 2.470 0.572", "O -1.442 -1.080 -1.891", "P -1.776 -1.069 -0.335", "O -2.799 -0.016 -0.009", "O -0.362 -0.598 0.276", "O -2.063 -2.482 0.073", "O 0.444 2.462 -0.616", "O -0.583 1.228 -2.839", "O -0.074 -4.107 1.015", "H 1.541 1.225 0.299", "H 3.899 -0.488 -0.770", "H 1.739 -0.304 -1.866", "H 2.177 -2.133 -0.303", "H 2.639 0.572 1.345", "H -0.421 2.546 -0.128", "H -2.303 1.548 0.378", "H -1.938 2.527 1.538", "H 0.543 -3.529 1.488", "H 0.772 3.367 -0.728", "H -0.179 1.718 -2.079", "H -1.314 1.789 -3.141", "H -0.779 -3.501 0.675", "H -1.148 -0.190 -2.260"], "saddle 3": ["F 1.306 1.711 2.124", "Si 0.156 0.668 1.585", "F -1.031 1.685 2.143", "F 0.012 -0.442 2.782", "N 1.621 -0.304 0.769", "Si 1.491 -2.103 0.589", "O -2.781 -1.627 2.574", "O -2.161 -0.716 -1.548", "P -2.160 0.399 -0.408", "O -2.096 1.782 -1.005", "O -0.762 0.109 0.313", "O -3.308 0.089 0.508", "O 1.819 0.872 -1.892", "O 0.015 -0.810 -3.044", "O 0.376 2.565 -0.420", "H 1.786 0.107 -0.173", "H 1.836 -2.681 1.903", "H 2.481 -2.498 -0.436", "H 0.126 -2.459 0.173", "H 2.479 -0.091 1.293", "H -2.986 -1.017 1.822", "H -0.573 2.441 -0.696", "H -1.870 -1.400 2.819", "H 1.372 1.662 -1.496", "H 2.611 1.197 -2.345", "H 0.701 -0.204 -2.666", "H 0.400 -1.697 -2.984", "H 0.476 3.492 -0.161", "H -1.337 -0.729 -2.125"], "intermediate 3": ["F -1.657 2.355 -1.651", "Si -1.458 1.501 -0.211", "F -3.053 0.947 -0.267", "F -1.882 2.822 0.731", "N -0.981 -0.090 -1.256", "Si -0.605 0.154 -3.002", "O -1.346 -2.106 1.468", "O 2.117 3.157 0.997", "P 1.518 1.815 0.727", "O 2.577 1.002 -0.162", "O 0.240 1.918 -0.178", "O 1.151 0.976 1.956", "O 1.589 -1.432 -0.653", "O 1.312 -1.716 2.017", "O -1.267 0.506 1.342", "H -1.747 -0.768 -1.172", "H 0.455 1.169 -3.127", "H -0.111 -1.150 -3.504", "H -1.845 0.518 -3.712", "H -0.158 -0.568 -0.849", "H -1.868 -2.444 2.211", "H 2.268 0.086 -0.410", "H -0.406 -2.142 1.768", "H 2.051 -2.095 -1.186", "H 1.585 -1.763 0.278", "H 1.932 -2.076 2.669", "H 1.358 -0.725 2.089", "H -1.429 -0.489 1.345", "H -0.338 0.639 1.744"], "saddle 4": ["F -1.227 -2.780 0.898", "Si -1.093 -1.159 0.433", "F -2.463 -1.297 -0.538", "F -2.027 -0.640 1.755", "N -0.038 -1.768 -1.100", "Si -0.024 -0.771 -2.607", "O 2.621 -1.366 0.025", "O 0.736 2.458 -0.550", "P -0.211 1.807 0.409", "O 0.427 1.394 1.762", "O -1.377 2.843 0.695", "O -0.868 0.515 -0.172", "O 3.145 1.203 -0.675", "O 0.366 -0.986 1.471", "O -3.290 1.717 2.125", "H -0.382 -2.711 -1.316", "H 0.959 0.309 -2.437", "H -1.376 -0.279 -2.912", "H 0.426 -1.686 -3.684", "H 3.414 -1.795 0.377", "H 2.882 -0.437 -0.214", "H 0.946 -1.909 -0.815", "H -2.135 2.471 1.245", "H 3.715 1.661 -0.040", "H 2.277 1.686 -0.637", "H 0.471 0.207 1.748", "H 1.234 -1.215 1.054", "H -2.959 0.797 2.024", "H -4.150 1.730 1.678"], "intermediate 4": ["F 1.539 1.746 2.106", "Si 0.435 0.841 1.187", "F -0.788 1.973 1.398", "F -0.064 0.009 2.600", "N 1.835 -0.555 1.054", "Si 1.353 -2.244 0.638", "O -0.934 2.807 -1.685", "O -1.263 -0.913 -2.083", "P -1.817 -0.446 -0.678", "O -2.559 0.930 -0.900", "O -0.581 -0.233 0.210", "O -2.787 -1.441 -0.144", "O 1.075 0.138 -2.570", "O -2.422 -1.490 2.652", "O 1.026 1.578 -0.299", "H 2.532 -0.226 0.376", "H 0.220 -2.659 1.480", "H 2.533 -3.089 0.944", "H 1.066 -2.312 -0.804", "H 2.330 -0.553 1.953", "H -0.718 2.729 -2.627", "H -1.978 1.682 -1.255", "H -0.148 2.434 -1.204", "H 1.172 0.668 -1.733", "H 1.766 -0.540 -2.527", "H -1.594 -0.973 2.680", "H -2.625 -1.536 1.692", "H 1.745 2.207 -0.141", "H -0.351 -0.531 -2.319"], "saddle 5": ["F 1.237 2.625 -2.900", "Si 0.686 1.584 -1.775", "F 0.524 2.775 -0.587", "F 0.876 0.230 -2.740", "N 2.221 1.006 -0.869", "Si 2.909 1.986 0.495", "O -2.060 -1.143 -1.862", "O 0.406 -2.119 2.158", "P 0.405 -1.441 0.714", "O -0.542 -2.420 -0.125", "O 1.821 -1.494 0.201", "O -0.204 -0.062 0.742", "O -2.038 -1.985 3.215", "O -0.968 1.360 -1.835", "O -2.782 -0.030 1.436", "H 2.070 0.019 -0.504", "H 4.164 1.291 0.859", "H 1.965 1.968 1.622", "H 3.205 3.341 -0.003", "H -1.110 -1.949 -0.810", "H -1.986 -1.499 -2.760", "H -1.473 1.921 -1.228", "H 2.944 0.869 -1.590", "H -2.540 -2.800 3.063", "H -0.500 -2.116 2.592", "H -3.282 -0.380 0.683", "H -1.676 -0.232 -1.909", "H -1.837 0.009 1.118", "H -2.433 -1.316 2.599"], "intermediate 5": ["F -0.399 -2.276 2.671", "Si 0.388 -1.164 1.769", "F 1.078 0.054 2.606", "F 1.806 -2.052 1.831", "N -1.251 -0.110 1.778", "Si -2.824 -0.947 1.464", "O 0.296 -1.195 0.126", "O -1.506 -0.162 -1.525", "P -1.374 1.441 -1.576", "O -0.213 1.731 -2.637", "O -2.644 1.988 -2.136", "O -0.937 1.906 -0.199", "O 1.651 2.348 0.397", "O 2.219 0.985 -1.917", "O 2.394 -1.814 -1.428", "H -1.314 0.352 2.693", "H -3.743 0.034 0.853", "H -3.330 -1.395 2.777", "H -2.582 -2.090 0.566", "H 1.077 -1.537 -0.380", "H -0.800 -0.589 -0.965", "H 0.703 1.403 -2.375", "H -1.125 0.677 1.096", "H 1.833 3.290 0.265", "H 0.684 2.238 0.196", "H 2.175 1.419 -1.030", "H 2.306 0.024 -1.743", "H 2.233 -2.412 -2.175", "H 3.199 -2.148 -1.001"], "saddle 6": ["F -0.101 -2.105 2.560", "Si 0.498 -0.802 1.770", "F 0.873 0.228 3.002", "F 2.086 -1.313 1.726", "N -1.231 0.081 1.734", "Si -2.717 -0.933 1.529", "O 0.294 -1.052 0.135", "O -1.433 -0.156 -1.646", "P -1.366 1.445 -1.767", "O -0.144 1.742 -2.756", "O -2.613 1.913 -2.440", "O -1.051 1.997 -0.388", "O 1.393 1.585 0.615", "O 2.250 0.985 -1.897", "O 2.293 -1.816 -1.561", "H -1.327 0.617 2.605", "H -3.774 -0.053 0.989", "H -3.076 -1.426 2.873", "H -2.424 -2.041 0.605", "H 1.069 -1.389 -0.372", "H -0.762 -0.525 -1.001", "H 0.760 1.432 -2.435", "H -1.206 0.810 0.983", "H 1.668 2.281 1.229", "H 0.514 1.872 0.250", "H 2.116 1.232 -0.950", "H 2.315 0.007 -1.880", "H 1.985 -2.396 -2.275", "H 3.114 -2.221 -1.238"], "intermediate 6": ["F -1.531 0.384 1.665", "Si 0.142 0.181 1.572", "F 0.383 0.793 3.124", "F 1.762 -0.283 1.430", "N -0.164 -1.589 2.400", "Si -0.729 -2.970 1.384", "O -0.138 -0.586 -0.066", "O -1.771 0.426 -1.662", "P -1.798 1.909 -1.999", "O -0.523 2.262 -2.903", "O -3.011 2.427 -2.694", "O -1.591 2.741 -0.645", "O 0.391 1.730 0.806", "O 1.723 1.726 -1.597", "O 1.931 -1.098 -1.678", "H 0.707 -1.851 2.877", "H -1.997 -2.594 0.737", "H -0.953 -4.104 2.312", "H 0.341 -3.312 0.430", "H 0.667 -0.808 -0.610", "H -0.840 -0.152 -0.713", "H 0.355 2.037 -2.463", "H -0.836 -1.436 3.162", "H 0.718 2.407 1.416", "H -0.864 2.378 -0.055", "H 1.328 1.755 -0.690", "H 1.930 0.779 -1.728", "H 1.673 -1.572 -2.485", "H 2.696 -1.581 -1.326"], "saddle 7": ["F -1.534 0.419 1.723", "Si 0.136 0.190 1.554", "F 0.417 0.804 3.111", "F 1.771 -0.257 1.406", "N -0.150 -1.578 2.408", "Si -0.708 -2.940 1.369", "O -0.187 -0.545 -0.035", "O -1.802 0.367 -1.575", "P -1.775 1.860 -1.976", "O -0.496 2.114 -2.884", "O -2.990 2.323 -2.694", "O -1.555 2.714 -0.654", "O 0.383 1.766 0.812", "O 1.729 1.713 -1.573", "O 1.921 -1.083 -1.728", "H 0.726 -1.837 2.877", "H -1.995 -2.580 0.750", "H -0.906 -4.099 2.274", "H 0.351 -3.261 0.396", "H 0.608 -0.777 -0.568", "H -1.020 -0.061 -0.812", "H 0.392 1.949 -2.417", "H -0.819 -1.434 3.174", "H 0.693 2.435 1.440", "H -0.818 2.370 -0.046", "H 1.341 1.759 -0.663", "H 1.934 0.761 -1.693", "H 1.659 -1.509 -2.559", "H 2.691 -1.584 -1.416"], "intermediate 7": ["F 0.497 -2.144 2.194", "Si 0.720 -0.629 1.456", "F 1.495 -0.037 2.849", "F 2.222 -1.142 0.812", "N -0.995 -0.096 2.334", "Si -2.530 -0.761 1.667", "O -0.176 -1.156 0.044", "O -1.104 -0.075 -2.037", "P -1.179 1.490 -2.130", "O 0.111 1.967 -2.907", "O -2.398 1.975 -2.816", "O -1.081 2.040 -0.656", "O 0.823 0.969 0.709", "O 2.229 1.187 -1.657", "O 2.636 -1.562 -1.844", "H -0.907 -0.360 3.322", "H -2.840 -0.082 0.399", "H -3.586 -0.453 2.663", "H -2.404 -2.222 1.528", "H -0.210 -2.116 -0.057", "H -0.696 -0.490 -1.179", "H 0.987 1.660 -2.474", "H -1.039 0.930 2.346", "H 1.220 1.623 1.302", "H -0.333 1.639 -0.084", "H 1.814 1.115 -0.762", "H 2.429 0.250 -1.889", "H 1.857 -1.974 -2.249", "H 2.438 -1.547 -0.883"], "saddle 8": ["F 1.319 -1.734 2.111", "Si 1.616 -0.319 1.233", "F 1.451 0.524 2.649", "F 3.219 -0.633 1.083", "N -1.531 0.470 1.775", "Si -2.687 -0.784 1.573", "O 0.744 -0.929 -0.063", "O -0.742 0.060 -1.889", "P -0.808 1.619 -2.075", "O 0.340 2.017 -3.085", "O -2.120 2.083 -2.572", "O -0.449 2.255 -0.675", "O 1.682 1.209 0.369", "O 2.662 1.254 -2.175", "O -0.359 -3.420 0.002", "H -1.371 0.881 2.692", "H -2.341 -1.919 2.467", "H -2.649 -1.225 0.159", "H -4.100 -0.414 1.886", "H 0.384 -1.843 0.047", "H -0.116 -0.298 -1.159", "H 1.267 1.712 -2.799", "H -1.401 1.163 1.039", "H 2.124 1.910 0.871", "H 0.389 1.875 -0.236", "H 2.402 1.179 -1.221", "H 2.882 0.350 -2.451", "H -0.594 -3.708 0.898", "H -1.211 -3.336 -0.454"], "the products' complex": ["F 1.259 -0.220 1.970", "Si 1.983 -1.444 1.006", "F 2.740 -2.673 0.091", "F 2.446 -2.202 2.386", "N -0.316 1.930 1.242", "Si -1.871 1.677 2.172", "O 2.987 -0.277 0.349", "O -1.676 -0.465 -0.105", "P -1.618 0.230 -1.541", "O -1.222 -0.740 -2.612", "O -3.165 0.590 -1.793", "O -0.817 1.508 -1.423", "O 0.488 -1.810 0.378", "O 0.040 -3.050 -1.969", "O 1.955 1.632 -1.506", "H -0.473 1.839 0.199", "H -2.975 1.936 1.230", "H -1.839 2.676 3.259", "H -1.849 0.304 2.697", "H -0.823 -0.946 0.148", "H 3.646 -0.644 -0.259", "H 0.976 1.542 -1.516", "H -3.495 1.319 -1.240", "H 0.393 1.210 1.494", "H 0.467 -2.404 -0.416", "H 0.107 2.851 1.409", "H 0.808 -3.144 -2.553", "H -0.416 -2.222 -2.271", "H 2.258 0.997 -0.826"]}, "run_times": ["search by a learned potential (OrbMol-v2) plus a model of solvation (29 atoms): 1,130 s on 32 vCPUs (AMD EPYC).", "convergence of saddles, with the descents to their ends, by B3LYP-D4 in C-PCM water, in PySCF, 18 runs (29 atoms): 358 to 2,032 s each on 16 vCPUs (AMD EPYC, Intel Xeon).", "relaxation of the lowest candidates by B3LYP-D4 in C-PCM water, in PySCF, 9 runs (29 atoms): 417 to 971 s each on 16 vCPUs (AMD EPYC, Intel Xeon).", "vibrations by B3LYP-D4 in C-PCM water, in PySCF, 17 runs (29 atoms): 650 to 1,617 s each on 32 vCPUs (AMD EPYC, Intel Xeon).", "search by a learned potential (OrbMol-v2) plus a model of solvation, 4 runs (3 to 10 atoms): 10 to 213 s each on 4 vCPUs (AMD EPYC).", "relaxation of the lowest candidates by B3LYP-D4 in C-PCM water, in PySCF, 4 runs (3 to 10 atoms): 16 to 163 s each on 4 vCPUs (AMD EPYC).", "vibrations by B3LYP-D4 in C-PCM water, in PySCF, 4 runs (3 to 10 atoms): 7 to 110 s each on 4 vCPUs (AMD EPYC).", "search by a learned potential (OrbMol-v2) plus a model of solvation (19 atoms): 856 s on 16 vCPUs (AMD EPYC).", "relaxation of the lowest candidates by B3LYP-D4 in C-PCM water, in PySCF (19 atoms): 188 s on 8 vCPUs (AMD EPYC).", "vibrations by B3LYP-D4 in C-PCM water, in PySCF (19 atoms): 264 s on 16 vCPUs (AMD EPYC).", "def2-TZVPD single points in PySCF, in four functionals in SMD water, and in ωB97M-V also in C-PCM and a vacuum, 17 runs (29 atoms): 807 to 1,196 s each on 8 vCPUs (AMD EPYC, Intel Xeon).", "def2-TZVPD single points in PySCF, in four functionals in SMD water, and in ωB97M-V also in C-PCM and a vacuum, 5 runs (3 to 19 atoms): 18 to 377 s each on 4 vCPUs (AMD EPYC)."]}